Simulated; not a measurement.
{"title": "Infrared bands before and after a step. SiH₃CH₃(g) → SiH₃* + CH₃*, at two bonded surface atoms (bare Si and bare Si) on otherwise H-covered Si(110)", "sort": "dissociative adsorption", "process": "epitaxy on Si from the vapour, or its doping, pretreatment or contamination", "equation": "SiH₃CH₃(g) → SiH₃* + CH₃*", "surface": "H-covered Si(110): unreconstructed. Each dangling bond bears H, except at the reacting site. The site is two bonded surface atoms (Si and Si), which are bare. What it costs to uncover a site isn't counted. In the equation, * marks a group on the surface.", "molecules": ["methylsilane"], "series": [{"series": "dissociative adsorption, as the reaction changes (crystal: Si; face: (110); cover of the other sites: H; at two bonded surface atoms (bare Si and bare Si))", "what_changes": "the reaction", "here": "SiH₃CH₃(g) → SiH₃* + CH₃*"}, {"series": "dissociative adsorption, as the face changes (reaction: SiH₃CH₃(g) → SiH₃* + CH₃*; crystal: Si; cover of the other sites: H)", "what_changes": "the face", "here": "(110), at two bonded surface atoms (bare Si and bare Si)"}, {"series": "dissociative adsorption, as the crystal changes (reaction: SiH₃CH₃(g) → SiH₃* + CH₃*; face: (110); cover of the other sites: H; site: two bonded surface atoms)", "what_changes": "the crystal", "here": "Si, at two bonded surface atoms (bare Si and bare Si)"}, {"series": "dissociative adsorption, as the site changes (reaction: SiH₃CH₃(g) → SiH₃* + CH₃*; crystal: Si; face: (110); cover of the other sites: H)", "what_changes": "the site", "here": "at two bonded surface atoms (bare Si and bare Si)"}], "method": {"structures": "The slab has 5 atomic layers, and was built at the bulk's r²SCAN+rVV10 lattice constants. Its lowest layer is held, as is the underside's ending of H. The top's reconstruction and cover were chosen, and weren't tested against others. A learned potential (or in a few steps a rule) proposed the step's product, and r²SCAN+rVV10 in our DFT code relaxed it and the surface before the step. Lower forms may exist. The periodic cell is 11.53 by 10.87 Å at 90°, with about 10 Å of vacuum along z. For this record each method relaxed all but the 24 held atoms again, in that same cell, by our quasi-Newton optimiser on VASP's forces, to 0.015 eV/Å unless a doubt says otherwise.", "dft": "Plane-wave PAW DFT in VASP 6.6.1, with a cutoff of 520 eV, a 2×2 mesh of k-points shifted from Γ by 0.5 and 0.5 of a step, Gaussian smearing of 0.02 eV, a dipole correction, and no spin unless a note says so. A value is r²SCAN+rVV10's unless it names another method.", "vibrations": "Each method's force constants are from central differences of its forces, at ±0.03 Å, or ±0.015 Å for an H on C, N, O, F or another H. Only the atoms whose positions are listed move: the added and the reacting groups, some other groups whose bond to H the step stretches, shortens or turns, and some of the atoms that hold them. The others are held in place, and atoms that a translation of the slab relates share their constants.", "bands": "A band gathers nearby modes with one assignment, and gives their summed intensity and their mean wavenumber, weighted by the intensities of r²SCAN+rVV10's modes. Another method's modes, and those with every moving H replaced by D, are matched by overlap, and left out where that is poor. Modes under 300 cm⁻¹ aren't given, nor the slab's own, nor most that are dark because like groups move out of phase. A band's coupling is the kinetic energy that the held neighbours would have as free masses, as a share of its own. It's stated from 4%, where the band is less sure, and the band is left out from 8%, or from 30% for a ligand's own motion. Some that are given still lie among the slab's own phonons, and would mix with them.", "assignments": "Our code makes the assignments, by each bond's share of the potential energy and the bends' kinetic energies. Shares are rough for bends, and for bonds in a ring or a bridge, so a name with a share under half is unsure too. “On” lists a group's bonded neighbours, and a dash says nothing of a bond's order. Symmetric and antisymmetric compare a bridge's bonds to like atoms, and otherwise the like bonds of the atom that is named first. A force constant is the Cartesian one between the bond's two atoms, along the bond, and not a valence one.", "intensities": "An intensity is the usual double-harmonic one, per mole of cells, for only the named directions of the field. The normal one is from the slope of the whole cell's dipole, so it includes the slab's screening, and is that for a field in the vacuum. That slope is found from the forces in fields of ±0.1 V/Å. The in-plane one sums both directions, from PBEsol's Born charges by perturbation theory, with no dipole correction. These are rough on so few k-points, and what their sum misses zero by is taken off the slab's own heavy atoms. ", "anharmonicity": "“With anharmonicity” is an estimate for stretches of H, which takes each bond as a Morse oscillator whose exponent is from DFT's forces at ±0.06 Å, with one exponent for all of a carbon's H. It's rough for hydrogen-bonded groups."}, "known_errors": ["Against 31 measured bands of groups on semiconductors, r²SCAN+rVV10's wavenumbers (with anharmonicity for stretches of H, and otherwise harmonic) are a median 0.6% off, or 12 cm⁻¹, with 12 too high. 30 are within 6%, and the worst is 7% off. Of 23 differences of 20 cm⁻¹ or more between like bands, 23 have the right sign, and their median error is 30%. That passed our marks, which were a median of 2.5%, nine in ten within 6%, four signs in five, and differences to 50%.", "Intensities weren't checked on surfaces. In 21 measured bands of 8 small gases, r²SCAN+rVV10's are a median 18% off, and lie between 0.7 and 1.6 times the measured ones, which are themselves unsure by 10 to 20%.", "The former's intensities of over 10 km/mol changed by a median of under 1% (at most 87%).", "The former's intensities of over 10 km/mol changed by a median 3% (at most 25%).", "Wavenumbers are unscaled, and are for this one structure at rest, with its periodic images moving in phase. Overtones, Fermi resonances, line widths, temperature, other conformers and sites, and coupling to groups that are held are all left out."], "before_the_step": {"moving_atoms": "Si₂H₂", "modes_given": "6 of 12", "bands": [{"assignment": "Si–H stretch of SiH on three Si", "at": "Si3 Si10", "modes": 2, "harmonic_per_cm": {"r²SCAN+rVV10": 2156, "rev-vdW-DF2": 2080, "PBEsol": 2089}, "with_anharmonicity_per_cm": 2077, "harmonic_with_D_per_cm": 1551, "bond_Å": {"r²SCAN+rVV10": 1.493, "rev-vdW-DF2": 1.506, "PBEsol": 1.508}, "force_constant_eV_per_Å2": 16.0}, {"assignment": "bend of SiH on three Si", "at": "Si3 Si10", "modes": 4, "harmonic_per_cm": {"r²SCAN+rVV10": 630, "rev-vdW-DF2": 607, "PBEsol": 591}, "range_per_cm": [589, 649], "harmonic_with_D_per_cm": 470, "normal_intensity_km_per_mol": {"r²SCAN+rVV10": 1.9, "rev-vdW-DF2": 1.9, "PBEsol": 1.3}}], "agreement": "rev-vdW-DF2's wavenumbers lie a mean 3.6% below r²SCAN+rVV10's. PBEsol's wavenumbers lie a mean 4.6% below r²SCAN+rVV10's.", "positions_Å": "Si3 7.64 1.34 13.56; Si10 1.92 -2.72 13.64; H74 7.56 0.48 14.78; H80 1.91 -1.87 14.87"}, "after_the_step": {"moving_atoms": "Si₅CH₈", "modes_given": "24 of 42", "bands": [{"assignment": "antisymmetric C–H stretch of CH₃ on Si", "at": "C84", "modes": 2, "harmonic_per_cm": {"r²SCAN+rVV10": 3116, "rev-vdW-DF2": 3024, "PBEsol": 3035}, "range_per_cm": [3101, 3117], "with_anharmonicity_per_cm": 2987, "harmonic_with_D_per_cm": 2305, "normal_intensity_km_per_mol": {"r²SCAN+rVV10": 0.1, "rev-vdW-DF2": 0.0, "PBEsol": 0.0}, "in_plane_intensity_km_per_mol": {"PBEsol": 1.4}, "bond_Å": {"r²SCAN+rVV10": 1.092, "rev-vdW-DF2": 1.102, "PBEsol": 1.103}, "force_constant_eV_per_Å2": 30.4}, {"assignment": "symmetric C–H stretch of CH₃ on Si", "at": "C84", "modes": 1, "harmonic_per_cm": {"r²SCAN+rVV10": 3016, "rev-vdW-DF2": 2933, "PBEsol": 2939}, "with_anharmonicity_per_cm": 2887, "harmonic_with_D_per_cm": 2164, "normal_intensity_km_per_mol": {"r²SCAN+rVV10": 2.2, "rev-vdW-DF2": 2.2, "PBEsol": 1.7}, "in_plane_intensity_km_per_mol": {"PBEsol": 6.1}, "bond_Å": {"r²SCAN+rVV10": 1.093, "rev-vdW-DF2": 1.102, "PBEsol": 1.103}, "force_constant_eV_per_Å2": 30.3}, {"assignment": "Si–H stretch of SiH₃ on Si", "at": "Si83", "modes": 1, "harmonic_per_cm": {"r²SCAN+rVV10": 2240, "rev-vdW-DF2": 2175, "PBEsol": 2161}, "with_anharmonicity_per_cm": 2163, "harmonic_with_D_per_cm": 1615, "normal_intensity_km_per_mol": {"r²SCAN+rVV10": 1.2, "rev-vdW-DF2": 1.0, "PBEsol": 0.3}, "bond_Å": {"r²SCAN+rVV10": 1.48, "rev-vdW-DF2": 1.491, "PBEsol": 1.496}, "force_constant_eV_per_Å2": 17.0}, {"assignment": "Si–H stretch of SiH₃ on Si", "at": "Si83", "modes": 2, "harmonic_per_cm": {"r²SCAN+rVV10": 2199, "rev-vdW-DF2": 2130, "PBEsol": 2127}, "range_per_cm": [2187, 2203], "by_field_per_cm": {"normal": 2188, "in_plane": 2201}, "with_anharmonicity_per_cm": 2122, "harmonic_with_D_per_cm": 1581, "bond_Å": {"r²SCAN+rVV10": 1.487, "rev-vdW-DF2": 1.499, "PBEsol": 1.502}, "force_constant_eV_per_Å2": 16.4}, {"assignment": "Si–H stretch of SiH on three Si", "at": "Si10", "modes": 1, "harmonic_per_cm": {"r²SCAN+rVV10": 2176, "rev-vdW-DF2": 2105, "PBEsol": 2101}, "with_anharmonicity_per_cm": 2097, "harmonic_with_D_per_cm": 1565, "bond_Å": {"r²SCAN+rVV10": 1.49, "rev-vdW-DF2": 1.502, "PBEsol": 1.505}, "force_constant_eV_per_Å2": 16.1}, {"assignment": "Si–H stretch of SiH on three Si", "at": "Si3", "modes": 1, "harmonic_per_cm": {"r²SCAN+rVV10": 2141, "rev-vdW-DF2": 2067, "PBEsol": 2076}, "with_anharmonicity_per_cm": 2061, "harmonic_with_D_per_cm": 1539, "bond_Å": {"r²SCAN+rVV10": 1.496, "rev-vdW-DF2": 1.508, "PBEsol": 1.51}, "force_constant_eV_per_Å2": 15.7}, {"assignment": "antisymmetric deformation of CH₃ on Si", "at": "C84", "modes": 2, "harmonic_per_cm": {"r²SCAN+rVV10": 1432, "rev-vdW-DF2": 1394, "PBEsol": 1364}, "range_per_cm": [1431, 1436], "harmonic_with_D_per_cm": 1034, "normal_intensity_km_per_mol": {"r²SCAN+rVV10": 1.1, "rev-vdW-DF2": 1.1, "PBEsol": 1.5}, "in_plane_intensity_km_per_mol": {"PBEsol": 27}}, {"assignment": "umbrella of CH₃ on Si", "at": "C84", "modes": 1, "harmonic_per_cm": {"r²SCAN+rVV10": 1249, "rev-vdW-DF2": 1219, "PBEsol": 1190}, "harmonic_with_D_per_cm": 972, "normal_intensity_km_per_mol": {"r²SCAN+rVV10": 5.1, "rev-vdW-DF2": 4.5, "PBEsol": 5.7}, "in_plane_intensity_km_per_mol": {"PBEsol": 4.3}}, {"assignment": "antisymmetric deformation of SiH₃ on Si", "at": "Si83", "modes": 2, "harmonic_per_cm": {"r²SCAN+rVV10": 939, "rev-vdW-DF2": 907, "PBEsol": 883}, "range_per_cm": [936, 941], "harmonic_with_D_per_cm": 673}, {"assignment": "umbrella of SiH₃ on Si", "at": "Si83", "modes": 1, "harmonic_per_cm": {"r²SCAN+rVV10": 866, "rev-vdW-DF2": 838, "PBEsol": 805}, "harmonic_with_D_per_cm": 643}, {"assignment": "rock of CH₃ on Si", "at": "C84", "modes": 2, "harmonic_per_cm": {"r²SCAN+rVV10": 777, "rev-vdW-DF2": 763, "PBEsol": 746}, "range_per_cm": [774, 780], "harmonic_with_D_per_cm": 610, "normal_intensity_km_per_mol": {"r²SCAN+rVV10": 0.2, "rev-vdW-DF2": 0.2, "PBEsol": 0.2}, "in_plane_intensity_km_per_mol": {"PBEsol": 390}}, {"assignment": "Si–C stretch of CH₃ on Si", "at": "C84", "modes": 1, "harmonic_per_cm": {"r²SCAN+rVV10": 684, "rev-vdW-DF2": 663, "PBEsol": 676}, "harmonic_with_D_per_cm": 634, "normal_intensity_km_per_mol": {"r²SCAN+rVV10": 0.9, "rev-vdW-DF2": 0.8, "PBEsol": 0.8}, "in_plane_intensity_km_per_mol": {"PBEsol": 5.5}, "bond_Å": {"r²SCAN+rVV10": 1.89, "rev-vdW-DF2": 1.901, "PBEsol": 1.89}, "force_constant_eV_per_Å2": 12.6}, {"assignment": "bend of SiH on three Si", "at": "Si3 Si10", "modes": 4, "harmonic_per_cm": {"r²SCAN+rVV10": 628, "rev-vdW-DF2": 607, "PBEsol": 589}, "range_per_cm": [608, 647], "harmonic_with_D_per_cm": 474}, {"assignment": "rock of SiH₃ on Si", "at": "Si83", "share_percent": 79, "mixed_with": "motion of the slab's own bonds (17%)", "modes": 2, "harmonic_per_cm": {"r²SCAN+rVV10": 528, "rev-vdW-DF2": 511, "PBEsol": 498}, "range_per_cm": [523, 529], "normal_intensity_km_per_mol": {"r²SCAN+rVV10": 1.0, "rev-vdW-DF2": 1.0, "PBEsol": 0.9}}, {"assignment": "Si–Si stretch of SiH₃ on Si", "at": "Si83", "share_percent": 67, "mixed_with": "motion of the slab's own bonds (33%)", "coupling_percent": 6, "modes": 1, "harmonic_per_cm": {"r²SCAN+rVV10": 454, "rev-vdW-DF2": 438, "PBEsol": 444}, "harmonic_with_D_per_cm": 442, "normal_intensity_km_per_mol": {"r²SCAN+rVV10": 0.1, "rev-vdW-DF2": 0.0, "PBEsol": 0.2}, "bond_Å": {"r²SCAN+rVV10": 2.356, "rev-vdW-DF2": 2.368, "PBEsol": 2.354}, "force_constant_eV_per_Å2": 8.3}], "agreement": "rev-vdW-DF2's wavenumbers lie a mean 3.0% below r²SCAN+rVV10's, and it agrees on the order of 19 of 19 pairs of bands 20 to 200 cm⁻¹ apart. PBEsol's wavenumbers lie a mean 4.0% below r²SCAN+rVV10's, and it agrees on the order of 19 of 19 pairs of bands 20 to 200 cm⁻¹ apart.", "positions_Å": "Si2 3.86 1.34 13.64; Si3 7.68 1.36 13.60; Si5 5.76 2.71 13.66; Si10 1.88 -2.73 13.60; H74 7.70 0.48 14.81; H80 1.80 -1.86 14.81; Si83 3.99 0.41 15.80; C84 5.73 3.64 15.31; H85 6.46 4.45 15.34; H86 4.74 4.07 15.50; H87 5.96 2.94 16.12; H88 3.43 -0.95 15.97; H89 5.41 0.38 16.24; H90 3.25 1.33 16.71"}, "difference_spectrum": {"about": "r²SCAN+rVV10's harmonic spectrum of the moving groups alone, after the step less before, for a field along the normal, with Gaussian lines 20 cm⁻¹ wide at half height. These are its largest peaks above 1010 cm⁻¹ that come from the bands given, each as the km/mol of one line of the same height. A band that only shifts makes a loss beside a gain, though one of the two can be too low or too weak to be listed. Gases aren't included. Nor are any groups that were held, whose intensities can change by as much or more, as an adsorbate screens or turns them.", "peaks": [{"per_cm": 3016, "mostly": "symmetric C–H stretch of CH₃ on Si"}, {"per_cm": 2240, "gain": 1.2, "mostly": "Si–H stretch of SiH₃ on Si"}, {"per_cm": 2186, "mostly": "Si–H stretch of SiH₃ on Si"}, {"per_cm": 2157, "mostly": "Si–H stretch of SiH on three Si"}, {"per_cm": 2137, "mostly": "Si–H stretch of SiH on three Si"}, {"per_cm": 1432, "gain": 1.1, "mostly": "antisymmetric deformation of CH₃ on Si"}, {"per_cm": 1249, "gain": 5.1, "mostly": "umbrella of CH₃ on Si"}], "held_groups": "By PBEsol's forces in fields of ±0.1 V/Å, and with each bond as a local mode, the held bonds' stretches' summed normal intensity goes from 61 to 52 km/mol for 8 Si–H."}, "run_times": ["r²SCAN+rVV10 relaxation in VASP, after a rough warm-up in PBEsol, 2 runs (82 to 90 atoms): 314 to 321 s each on 32 vCPUs (AMD EPYC).", "r²SCAN+rVV10 force constants and dipole derivatives by finite differences in VASP, after a rough warm-up in PBEsol, 5 runs (82 to 90 atoms): 1,629 to 4,803 s each on 32 vCPUs (AMD EPYC).", "r²SCAN+rVV10 forces in two fields along the normal in VASP, after a rough warm-up in PBEsol, 2 runs (82 to 90 atoms): 356 to 548 s each on 32 vCPUs (AMD EPYC).", "rev-vdW-DF2 relaxation in VASP, after a rough warm-up in PBEsol, 2 runs (82 to 90 atoms): 758 to 1,021 s each on 16 vCPUs (AMD EPYC).", "rev-vdW-DF2 force constants and dipole derivatives by finite differences in VASP, after a rough warm-up in PBEsol, 3 runs (82 to 90 atoms): 2,187 to 5,319 s each on 16 vCPUs (AMD EPYC).", "rev-vdW-DF2 forces in two fields along the normal in VASP, after a rough warm-up in PBEsol, 2 runs (82 to 90 atoms): 441 to 528 s each on 16 vCPUs (AMD EPYC).", "PBEsol relaxation in VASP, after a rough warm-up in PBEsol, 2 runs (82 to 90 atoms): 325 to 543 s each on 16 vCPUs (AMD EPYC).", "PBEsol force constants and dipole derivatives by finite differences in VASP, after a rough warm-up in PBEsol, 3 runs (82 to 90 atoms): 1,589 to 3,113 s each on 16 vCPUs (AMD EPYC, Intel Xeon).", "PBEsol Born charges by perturbation theory in VASP, after a rough warm-up in PBEsol, 2 runs (82 to 90 atoms): 990 to 1,225 s each on 16 vCPUs (AMD EPYC).", "PBEsol forces in two fields along the normal in VASP, after a rough warm-up in PBEsol, 2 runs (82 to 90 atoms): 242 to 334 s each on 16 vCPUs (AMD EPYC)."]}